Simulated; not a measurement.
{"material": "BePd on 6H-SiC(000-1)", "family": "contacts to silicon carbide", "design": {"semiconductor": "6H-SiC", "face": "(000-1)", "contact": "BePd"}, "name": "BePd on 6H-SiC(000-1)", "semiconductor": "6H-SiC", "semiconductor_face": "(000-1)", "contact": "BePd", "contact_structure": "relaxed from COD 9008808", "contact_space_group": "Pm-3m", "spin": "none, so any magnetic order is left out", "terminating_element": null, "segregated_element": null, "method": "Periodic cells of alternating semiconductor and contact, each with two interfaces and its own orientation of the contact, which takes the strain. The learned potential PET-MAD chose each cell's endings and arrangement. Our DFT code then relaxed all but the semiconductor's middle in r²SCAN (PAW, 480 eV). A barrier joins r²SCAN's Fermi level to the bulk's HSE06 band edges through the electrostatic potential in that middle, with spin–orbit coupling in the valence edge. It is the named face's, and the interface energy is the mean of that face's and the opposite one's. The interface energy is against the bulk semiconductor and the strained contact, whose strain energy is the learned potential's, at the chemical potentials given, which are in the middle of any range that is left free, and against the pure element for any added atoms. That with no reservoir has each cell at the potentials that favour it least, of those that the two crystals allow. A relaxation has settled once its forces are under 0.12 eV/Å and the next step promises under 0.03 eV, or once they are under 0.35 eV/Å and two steps have gained under 0.03 eV.", "check_against_measurements": {"summary": "This method failed its comparison with measurements on such contacts. Against 8 published barriers of cleanly laid or reacted contacts on bare 6H-SiC, it was 0.39 eV off (root mean square), and 0.18 eV too high on average. Seven more, on oxygen-covered 3C-SiC, were 0.71 eV too low. Over all 15, the difference between two contacts was 0.51 eV off, which is worse than the 0.41 eV of predicting none, and had the right sign in only 12 of 23 pairs that differ by 0.2 eV or more. Most compounds, and interface energies, are unchecked. The calculated gaps are 0.11 to 0.14 eV under the measured ones in Hara's thesis (Kyoto University). So these values are this method's, and aren't known to be a real contact's.", "properties": {}}, "notes": ["on this polar face the barrier is rough, as the potential's slope in the semiconductor's middle is followed in a straight line to the face", "every interface is clean and at 0 K; the search lets the outer 3 to 4 Å of each crystal mix, which for a reactive metal can take up most or all of the contact, as that may be only 11 Å thick", "the search is short and can miss the lowest arrangement, and the barriers have no image lowering or band bending", "the k-mesh is shifted to leave out the zone's centre, so states at a band's very edge aren't sampled; a negative barrier means that the Fermi level lies in the band, and its size is rough", "VASP supplied the band edges' small steps from the k-mesh to the true extrema, and the spin–orbit shift", "the search could add or remove outer atoms, so the element that meets the contact needn't be the one that usually ends this face"], "electron_barrier_eV": 0.98, "hole_barrier_eV": 1.93, "hse06_band_gap_eV": 2.91, "interface_energy_J_per_m2": 1.61, "interface_energy_with_no_reservoir_J_per_m2": 2.51, "values_are": "means over the cells", "cells_without_a_result": 0, "barrier_standard_error_eV": 0.14, "barrier_standard_error_is": "from the 0.27 eV by which such a contact's cells usually scatter", "chemical_potentials_against_the_elements_eV": {"Si": -0.36, "C": -0.36, "Be": -0.58, "Pd": -0.58}, "cells": [{"contact_face": "(100)", "contact_strains_percent": [-1.6, -5.3], "area_angstrom2": 73.8, "formula": "C72Be40Pd50Si81", "electron_barrier_eV": 0.86, "hole_barrier_eV": 2.05, "interface_energy_J_per_m2": 1.5, "rough_electron_barrier_at_the_opposite_face_eV": 1.46, "k_mesh": [6, 2, 1], "largest_force_eV_per_angstrom": 0.082, "relaxation_settled": true, "thickest_mixed_layer_angstrom": 0.0, "contact_atoms": 90, "contact_atoms_over_3.6_angstrom_from_the_semiconductors": 63, "structure_from_the_learned_potential": {"lattice_angstrom": [[4.615, 2.664, 0.0], [-9.23, 10.658, 0.0], [-3.78, 1.644, 36.084]], "species": ["Pd", "Pd", "Pd", "Pd", "Pd", "Pd", "Pd", "Pd", "Pd", "Pd", "Be", "Be", "Be", "Be", "Be", "Be", "Be", "Be", "Be", "Be", "Pd", "Pd", "Pd", "Pd", "Pd", "Pd", "Pd", "Pd", "Pd", "Pd", "Si", "Si", "Si", "Si", "Si", "Si", "Si", "Si", "Si", "C", "C", "C", "C", "C", "C", "C", "C", "C", "Si", "Si", "Si", "Si", "Si", "Si", "Si", "Si", "Si", "C", "C", "C", "C", "C", "C", "C", "C", "C", "Si", "Si", "Si", "Si", "Si", "Si", "Si", "Si", "Si", "C", "C", "C", "C", "C", "C", "C", "C", "C", "Si", "Si", "Si", "Si", "Si", "Si", "Si", "Si", "Si", "C", "C", "C", "C", "C", "C", "C", "C", "C", "Si", "Si", "Si", "Si", "Si", "Si", "Si", "Si", "Si", "C", "C", "C", "C", "C", "C", "C", "C", "C", "Si", "Si", "Si", "Si", "Si", "Si", "Si", "Si", "Si", "C", "C", "C", "C", "C", "C", "C", "C", "C", "Si", "Si", "Si", "Si", "Si", "Si", "Si", "Si", "Si", "C", "C", "C", "C", "C", "C", "C", "C", "C", "Si", "Si", "Si", "Si", "Si", "Si", "Si", "Si", "Si", "C", "C", "C", "C", "C", "C", "C", "C", "C", "Si", "Si", "Si", "Si", "Si", "Si", "Si", "Si", "Si", "Pd", "Pd", "Pd", "Pd", "Pd", "Pd", "Pd", "Pd", "Pd", "Pd", "Be", "Be", "Be", "Be", "Be", "Be", "Be", "Be", "Be", "Be", "Pd", "Pd", "Pd", "Pd", "Pd", "Pd", "Pd", "Pd", "Pd", "Pd", "Be", "Be", "Be", "Be", "Be", "Be", "Be", "Be", "Be", "Be", "Pd", "Pd", "Pd", "Pd", "Pd", "Pd", "Pd", "Pd", "Pd", "Pd", "Be", "Be", "Be", "Be", "Be", "Be", "Be", "Be", "Be", "Be"], "cartesian_positions_angstrom": [[2.672, 2.506, -15.625], [0.377, 1.151, -15.638], [-1.012, 3.554, -15.628], [1.285, 4.906, -15.621], [-5.169, 10.759, -15.62], [-7.466, 9.41, -15.617], [-2.398, 5.956, -15.607], [-0.094, 7.296, -15.611], [-3.782, 8.356, -15.607], [-6.086, 7.019, -15.604], [0.823, 3.024, -14.138], [-1.472, 1.699, -14.136], [-4.722, 12.612, -14.133], [-7.001, 11.296, -14.13], [-0.585, 5.403, -14.112], [-2.83, 4.109, -14.105], [-3.363, 10.199, -14.102], [-5.592, 8.91, -14.093], [-1.986, 7.793, -14.087], [-4.199, 6.516, -14.077], [-6.11, 7.03, -12.773], [-0.088, 7.26, -12.774], [-7.509, 9.465, -12.767], [1.318, 4.835, -12.758], [0.327, 1.224, -12.749], [2.708, 2.427, -12.723], [-1.051, 3.608, -12.675], [-5.149, 10.705, -12.646], [-2.421, 5.97, -12.591], [-3.788, 8.334, -12.579], [-3.092, 7.1, -10.429], [-4.625, 9.761, -10.43], [-1.551, 4.44, -10.428], [3.068, 1.779, -10.419], [0.002, 1.767, -10.417], [1.533, 4.456, -10.402], [-7.682, 9.761, -10.399], [0.001, 7.116, -10.395], [-6.146, 7.106, -10.391], [-0.0, 3.549, -9.776], [-4.619, 11.55, -9.774], [-1.539, 6.219, -9.77], [-3.078, 8.885, -9.769], [3.072, 3.561, -9.77], [-7.688, 11.54, -9.766], [-3.08, 3.563, -9.757], [-6.149, 8.878, -9.753], [-4.615, 6.221, -9.748], [-4.616, 11.547, -7.871], [-0.0, 3.553, -7.873], [3.077, 3.555, -7.871], [-1.539, 6.218, -7.868], [-3.077, 8.883, -7.867], [-7.69, 11.547, -7.869], [-3.076, 3.556, -7.865], [-6.15, 8.883, -7.863], [-4.613, 6.22, -7.86], [1.539, 2.666, -7.255], [0.0, 5.329, -7.254], [-4.615, 13.324, -7.255], [-3.077, 10.66, -7.252], [-1.539, 7.994, -7.251], [-1.538, 2.666, -7.252], [-6.153, 10.66, -7.25], [-3.075, 5.331, -7.247], [-4.613, 7.996, -7.246], [-6.152, 10.66, -5.351], [-4.613, 7.995, -5.349], [-3.076, 10.659, -5.351], [-3.075, 5.33, -5.349], [-1.538, 7.994, -5.35], [-1.537, 2.666, -5.352], [0.001, 5.33, -5.352], [0.0, 0.001, -5.353], [1.539, 2.665, -5.353], [1.538, 0.889, -4.722], [-6.153, 8.882, -4.721], [-4.614, 11.547, -4.721], [-4.614, 6.218, -4.72], [-3.076, 8.882, -4.72], [1.539, 6.217, -4.721], [-1.537, 6.218, -4.72], [3.077, 3.554, -4.722], [0.001, 3.553, -4.722], [1.538, 0.888, -2.831], [-6.153, 8.882, -2.831], [-4.615, 11.546, -2.831], [-4.615, 6.217, -2.831], [-3.077, 8.882, -2.831], [1.538, 6.217, -2.831], [-1.538, 6.217, -2.831], [3.077, 3.553, -2.831], [0.0, 3.553, -2.831], [0.0, 1.776, -2.204], [-7.692, 9.77, -2.204], [-6.153, 12.434, -2.204], [-1.538, 9.77, -2.204], [-4.615, 9.77, -2.204], [0.0, 7.105, -2.204], [-3.077, 7.105, -2.204], [1.538, 4.441, -2.204], [-1.538, 4.441, -2.204], [0.0, 1.776, -0.317], [-7.692, 9.77, -0.317], [-6.153, 12.434, -0.317], [-1.538, 9.77, -0.317], [-4.615, 9.77, -0.317], [0.0, 7.105, -0.317], [-3.077, 7.105, -0.317], [1.538, 4.441, -0.317], [-1.538, 4.441, -0.317], [-6.153, 10.658, 0.307], [-4.615, 7.993, 0.307], [-3.077, 10.658, 0.307], [-3.077, 5.329, 0.307], [-1.538, 7.993, 0.307], [-1.538, 2.664, 0.307], [0.0, 5.329, 0.307], [0.0, 0.0, 0.307], [1.538, 2.664, 0.307], [-6.153, 10.658, 2.2], [-4.615, 7.993, 2.2], [-3.077, 10.658, 2.2], [-3.077, 5.329, 2.2], [-1.538, 7.993, 2.2], [-1.538, 2.664, 2.2], [0.0, 5.329, 2.2], [0.0, 0.0, 2.2], [1.538, 2.664, 2.2], [0.0, 1.776, 2.831], [-7.692, 9.77, 2.831], [-6.153, 12.434, 2.831], [-1.538, 9.77, 2.831], [-4.615, 9.77, 2.831], [0.0, 7.105, 2.831], [-3.077, 7.105, 2.831], [1.538, 4.441, 2.831], [-1.538, 4.441, 2.831], [0.002, 1.773, 4.712], [-7.692, 9.771, 4.712], [-6.162, 12.427, 4.715], [-1.529, 9.763, 4.715], [-4.613, 9.77, 4.708], [-0.006, 7.103, 4.726], [-3.08, 7.099, 4.726], [1.541, 4.439, 4.708], [-1.538, 4.449, 4.715], [1.53, 0.882, 5.38], [-6.152, 8.878, 5.333], [-4.617, 11.55, 5.335], [-4.613, 6.206, 5.389], [-3.072, 8.883, 5.332], [1.543, 6.217, 5.332], [-1.546, 6.221, 5.388], [3.081, 3.546, 5.336], [-0.001, 3.553, 5.333], [-3.063, 3.544, 7.204], [-3.074, 8.895, 7.204], [-0.004, 3.555, 7.208], [-6.15, 8.874, 7.208], [-4.619, 11.553, 7.209], [3.083, 3.541, 7.21], [1.523, 0.877, 7.286], [-4.608, 6.2, 7.3], [-1.548, 6.226, 7.298], [-4.607, 7.996, 7.83], [0.008, 5.33, 7.83], [-6.146, 10.648, 7.832], [1.535, 2.672, 7.834], [-1.52, 2.648, 7.829], [-3.078, 10.679, 7.829], [4.588, 2.645, 7.914], [-3.063, 5.292, 7.929], [-1.561, 8.018, 7.93], [1.549, 3.08, 9.662], [-5.787, 10.466, 9.662], [-4.424, 8.316, 9.679], [0.372, 5.337, 9.681], [-3.288, 10.605, 9.718], [-1.688, 2.498, 9.718], [-3.071, 4.862, 9.802], [-1.933, 8.222, 9.805], [-4.844, 13.175, 9.831], [0.228, 1.82, 11.186], [-7.531, 9.931, 11.192], [-6.07, 7.504, 11.239], [-1.143, 4.296, 11.239], [-2.712, 6.58, 11.487], [-0.263, 7.664, 11.494], [2.62, 3.049, 11.792], [-5.266, 11.375, 11.804], [-3.874, 9.002, 11.978], [1.257, 5.439, 11.98], [-7.191, 11.825, 13.052], [-4.406, 6.967, 13.078], [-0.771, 5.997, 13.082], [-4.68, 13.272, 13.099], [-2.946, 4.742, 13.106], [-1.967, 8.374, 13.11], [0.704, 3.518, 13.121], [-5.815, 9.482, 13.12], [-1.424, 2.264, 13.122], [-3.351, 10.928, 13.124], [-1.108, 4.135, 14.532], [-6.186, 7.605, 14.526], [-0.204, 7.849, 14.571], [-2.519, 6.53, 14.575], [-7.554, 10.025, 14.599], [0.304, 1.742, 14.606], [2.606, 3.077, 14.61], [-5.247, 11.349, 14.615], [-3.876, 8.932, 14.694], [1.198, 5.473, 14.695], [-3.403, 10.809, 16.064], [-4.792, 13.199, 16.085], [-1.555, 2.278, 16.068], [-2.944, 4.679, 16.067], [-4.359, 7.058, 16.062], [-5.724, 9.468, 16.068], [-7.084, 11.875, 16.086], [0.739, 3.604, 16.071], [-0.668, 5.992, 16.063], [-2.02, 8.406, 16.064], [-7.558, 10.0, 17.55], [0.287, 1.741, 17.552], [-1.104, 4.136, 17.544], [-2.494, 6.535, 17.538], [-3.874, 8.933, 17.551], [-5.25, 11.332, 17.543], [2.593, 3.076, 17.539], [1.2, 5.474, 17.545], [-0.188, 7.872, 17.527], [-6.184, 7.606, 17.535], [-3.411, 10.798, 19.016], [-4.792, 13.189, 19.012], [-1.563, 2.27, 19.006], [-2.953, 4.679, 19.0], [-4.341, 7.074, 19.006], [-5.715, 9.467, 19.017], [-7.092, 11.861, 19.012], [0.748, 3.602, 19.006], [-0.649, 6.008, 18.999], [-2.03, 8.408, 19.006]]}, "structure_relaxed_in_r2scan": {"lattice_angstrom": [[4.615, 2.664, 0.0], [-9.23, 10.658, 0.0], [-3.797, 1.636, 36.115]], "species": ["Pd", "Pd", "Pd", "Pd", "Pd", "Pd", "Pd", "Pd", "Pd", "Pd", "Be", "Be", "Be", "Be", "Be", "Be", "Be", "Be", "Be", "Be", "Pd", "Pd", "Pd", "Pd", "Pd", "Pd", "Pd", "Pd", "Pd", "Pd", "Si", "Si", "Si", "Si", "Si", "Si", "Si", "Si", "Si", "C", "C", "C", "C", "C", "C", "C", "C", "C", "Si", "Si", "Si", "Si", "Si", "Si", "Si", "Si", "Si", "C", "C", "C", "C", "C", "C", "C", "C", "C", "Si", "Si", "Si", "Si", "Si", "Si", "Si", "Si", "Si", "C", "C", "C", "C", "C", "C", "C", "C", "C", "Si", "Si", "Si", "Si", "Si", "Si", "Si", "Si", "Si", "C", "C", "C", "C", "C", "C", "C", "C", "C", "Si", "Si", "Si", "Si", "Si", "Si", "Si", "Si", "Si", "C", "C", "C", "C", "C", "C", "C", "C", "C", "Si", "Si", "Si", "Si", "Si", "Si", "Si", "Si", "Si", "C", "C", "C", "C", "C", "C", "C", "C", "C", "Si", "Si", "Si", "Si", "Si", "Si", "Si", "Si", "Si", "C", "C", "C", "C", "C", "C", "C", "C", "C", "Si", "Si", "Si", "Si", "Si", "Si", "Si", "Si", "Si", "C", "C", "C", "C", "C", "C", "C", "C", "C", "Si", "Si", "Si", "Si", "Si", "Si", "Si", "Si", "Si", "Pd", "Pd", "Pd", "Pd", "Pd", "Pd", "Pd", "Pd", "Pd", "Pd", "Be", "Be", "Be", "Be", "Be", "Be", "Be", "Be", "Be", "Be", "Pd", "Pd", "Pd", "Pd", "Pd", "Pd", "Pd", "Pd", "Pd", "Pd", "Be", "Be", "Be", "Be", "Be", "Be", "Be", "Be", "Be", "Be", "Pd", "Pd", "Pd", "Pd", "Pd", "Pd", "Pd", "Pd", "Pd", "Pd", "Be", "Be", "Be", "Be", "Be", "Be", "Be", "Be", "Be", "Be"], "cartesian_positions_angstrom": [[2.687, 2.513, -15.625], [0.391, 1.161, -15.631], [-0.994, 3.558, -15.629], [1.3, 4.915, -15.621], [-5.151, 10.771, -15.633], [-7.448, 9.422, -15.616], [-2.379, 5.963, -15.617], [-0.077, 7.308, -15.612], [-3.764, 8.368, -15.627], [-6.068, 7.034, -15.608], [0.837, 3.031, -14.112], [-1.465, 1.708, -14.106], [-4.712, 12.617, -14.111], [-6.979, 11.299, -14.096], [-0.579, 5.403, -14.098], [-2.808, 4.122, -14.085], [-3.356, 10.201, -14.089], [-5.561, 8.923, -14.076], [-1.983, 7.799, -14.084], [-4.169, 6.535, -14.06], [-6.096, 7.034, -12.777], [-0.078, 7.262, -12.779], [-7.498, 9.464, -12.762], [1.323, 4.838, -12.756], [0.331, 1.229, -12.737], [2.717, 2.424, -12.711], [-1.05, 3.618, -12.668], [-5.137, 10.704, -12.645], [-2.418, 5.982, -12.591], [-3.778, 8.342, -12.579], [-3.097, 7.097, -10.428], [-4.63, 9.764, -10.429], [-1.547, 4.429, -10.426], [3.069, 1.775, -10.422], [0.001, 1.77, -10.42], [1.536, 4.449, -10.412], [-7.686, 9.768, -10.406], [0.006, 7.113, -10.408], [-6.146, 7.11, -10.402], [0.005, 3.547, -9.766], [-4.617, 11.551, -9.768], [-1.537, 6.214, -9.777], [-3.077, 8.884, -9.772], [3.073, 3.559, -9.766], [-7.689, 11.54, -9.758], [-3.08, 3.558, -9.752], [-6.153, 8.879, -9.75], [-4.62, 6.217, -9.747], [-4.62, 11.545, -7.873], [-0.003, 3.549, -7.873], [3.072, 3.553, -7.874], [-1.544, 6.213, -7.875], [-3.083, 8.879, -7.872], [-7.694, 11.543, -7.87], [-3.081, 3.552, -7.868], [-6.156, 8.879, -7.866], [-4.62, 6.216, -7.866], [1.536, 2.662, -7.245], [-0.005, 5.326, -7.247], [-4.619, 13.322, -7.245], [-3.082, 10.656, -7.245], [-1.544, 7.99, -7.247], [-1.542, 2.664, -7.244], [-6.156, 10.656, -7.242], [-3.08, 5.328, -7.242], [-4.618, 7.992, -7.24], [-6.155, 10.657, -5.351], [-4.617, 7.993, -5.349], [-3.08, 10.656, -5.351], [-3.078, 5.328, -5.35], [-1.542, 7.992, -5.352], [-1.54, 2.664, -5.352], [-0.003, 5.328, -5.352], [-0.002, -0.001, -5.352], [1.537, 2.663, -5.352], [1.537, 0.887, -4.717], [-6.156, 8.881, -4.717], [-4.617, 11.546, -4.717], [-4.617, 6.216, -4.717], [-3.078, 8.881, -4.716], [1.536, 6.216, -4.718], [-1.54, 6.216, -4.717], [3.075, 3.552, -4.717], [-0.001, 3.552, -4.717], [1.538, 0.888, -2.831], [-6.153, 8.882, -2.831], [-4.615, 11.546, -2.831], [-4.615, 6.217, -2.831], [-3.077, 8.882, -2.831], [1.538, 6.217, -2.831], [-1.538, 6.217, -2.831], [3.077, 3.553, -2.831], [0.0, 3.553, -2.831], [0.0, 1.776, -2.204], [-7.692, 9.77, -2.204], [-6.153, 12.434, -2.204], [-1.538, 9.77, -2.204], [-4.615, 9.77, -2.204], [0.0, 7.105, -2.204], [-3.077, 7.105, -2.204], [1.538, 4.441, -2.204], [-1.538, 4.441, -2.204], [0.0, 1.776, -0.317], [-7.692, 9.77, -0.317], [-6.153, 12.434, -0.317], [-1.538, 9.77, -0.317], [-4.615, 9.77, -0.317], [0.0, 7.105, -0.317], [-3.077, 7.105, -0.317], [1.538, 4.441, -0.317], [-1.538, 4.441, -0.317], [-6.153, 10.658, 0.307], [-4.615, 7.993, 0.307], [-3.077, 10.658, 0.307], [-3.077, 5.329, 0.307], [-1.538, 7.993, 0.307], [-1.538, 2.664, 0.307], [0.0, 5.329, 0.307], [0.0, 0.0, 0.307], [1.538, 2.664, 0.307], [-6.153, 10.658, 2.2], [-4.615, 7.993, 2.2], [-3.077, 10.658, 2.2], [-3.077, 5.329, 2.2], [-1.538, 7.993, 2.2], [-1.538, 2.664, 2.2], [0.0, 5.329, 2.2], [0.0, 0.0, 2.2], [1.538, 2.664, 2.2], [0.0, 1.776, 2.831], [-7.692, 9.77, 2.831], [-6.153, 12.434, 2.831], [-1.538, 9.77, 2.831], [-4.615, 9.77, 2.831], [0.0, 7.105, 2.831], [-3.077, 7.105, 2.831], [1.538, 4.441, 2.831], [-1.538, 4.441, 2.831], [0.002, 1.771, 4.724], [-7.694, 9.773, 4.724], [-6.162, 12.428, 4.727], [-1.532, 9.764, 4.711], [-4.618, 9.772, 4.71], [-0.006, 7.102, 4.716], [-3.082, 7.1, 4.716], [1.54, 4.435, 4.71], [-1.539, 4.448, 4.711], [1.531, 0.883, 5.401], [-6.154, 8.876, 5.334], [-4.619, 11.551, 5.348], [-4.613, 6.204, 5.362], [-3.078, 8.886, 5.317], [1.542, 6.212, 5.316], [-1.548, 6.224, 5.361], [3.079, 3.545, 5.349], [-0.005, 3.552, 5.333], [-3.068, 3.542, 7.182], [-3.079, 8.892, 7.183], [-0.02, 3.565, 7.211], [-6.151, 8.857, 7.211], [-4.615, 11.548, 7.231], [3.078, 3.547, 7.233], [1.529, 0.881, 7.328], [-4.606, 6.194, 7.265], [-1.552, 6.234, 7.264], [-4.598, 7.975, 7.808], [-0.006, 5.35, 7.806], [-6.132, 10.631, 7.861], [1.524, 2.693, 7.863], [-1.53, 2.65, 7.839], [-3.082, 10.669, 7.839], [4.579, 2.641, 7.954], [-3.059, 5.287, 7.876], [-1.565, 8.026, 7.876], [1.405, 3.182, 9.67], [-5.767, 10.292, 9.669], [-4.374, 8.228, 9.668], [0.325, 5.42, 9.665], [-3.244, 10.496, 9.744], [-1.768, 2.588, 9.744], [-3.026, 4.848, 9.732], [-1.929, 8.272, 9.732], [-4.733, 13.242, 9.869], [0.264, 1.865, 11.239], [-7.481, 9.931, 11.225], [-5.97, 7.451, 11.269], [-1.136, 4.404, 11.259], [-2.972, 6.656, 11.26], [-0.33, 7.401, 11.254], [2.687, 3.082, 11.646], [-5.22, 11.425, 11.667], [-3.841, 9.082, 12.06], [1.341, 5.437, 12.055], [-7.143, 11.855, 13.009], [-4.386, 7.006, 13.114], [-0.724, 5.99, 13.115], [-4.671, 13.273, 13.113], [-2.992, 4.872, 12.987], [-1.878, 8.27, 12.986], [0.714, 3.509, 13.106], [-5.832, 9.504, 13.097], [-1.363, 2.244, 13.13], [-3.343, 11.007, 13.122], [-1.139, 4.137, 14.499], [-6.204, 7.58, 14.482], [-0.183, 7.852, 14.586], [-2.506, 6.549, 14.585], [-7.54, 10.039, 14.636], [0.322, 1.752, 14.632], [2.618, 3.088, 14.555], [-5.23, 11.352, 14.563], [-3.89, 8.924, 14.742], [1.184, 5.467, 14.74], [-3.396, 10.815, 16.07], [-4.805, 13.198, 16.075], [-1.55, 2.278, 16.07], [-2.932, 4.69, 16.077], [-4.371, 7.049, 16.07], [-5.721, 9.448, 16.066], [-7.06, 11.895, 16.088], [0.729, 3.616, 16.063], [-0.681, 5.99, 16.073], [-2.006, 8.416, 16.074], [-7.557, 10.006, 17.574], [0.292, 1.736, 17.573], [-1.099, 4.126, 17.564], [-2.487, 6.529, 17.574], [-3.867, 8.926, 17.588], [-5.248, 11.331, 17.557], [2.587, 3.088, 17.558], [1.194, 5.487, 17.585], [-0.192, 7.882, 17.571], [-6.188, 7.613, 17.563], [-3.418, 10.797, 19.045], [-4.804, 13.189, 19.033], [-1.569, 2.269, 19.042], [-2.946, 4.683, 19.034], [-4.337, 7.075, 19.044], [-5.707, 9.473, 19.045], [-7.08, 11.873, 19.039], [0.75, 3.608, 19.034], [-0.654, 6.0, 19.039], [-2.031, 8.406, 19.042]]}}, {"contact_face": "(100)", "contact_strains_percent": [-4.3, -5.3], "area_angstrom2": 57.4, "formula": "C56Be32Pd40Si63", "electron_barrier_eV": 1.03, "hole_barrier_eV": 1.88, "interface_energy_J_per_m2": 1.47, "rough_electron_barrier_at_the_opposite_face_eV": 1.55, "k_mesh": [6, 4, 1], "largest_force_eV_per_angstrom": 0.099, "relaxation_settled": true, "thickest_mixed_layer_angstrom": 0.0, "contact_atoms": 72, "contact_atoms_over_3.6_angstrom_from_the_semiconductors": 51, "structure_from_the_learned_potential": {"lattice_angstrom": [[4.615, 2.664, 0.0], [-7.692, 7.993, 0.0], [0.625, -0.717, 36.351]], "species": ["Pd", "Pd", "Pd", "Pd", "Pd", "Pd", "Pd", "Pd", "Be", "Be", "Be", "Be", "Be", "Be", "Be", "Be", "Pd", "Pd", "Pd", "Pd", "Pd", "Pd", "Pd", "Pd", "Si", "Si", "Si", "Si", "Si", "Si", "Si", "C", "C", "C", "C", "C", "C", "C", "Si", "Si", "Si", "Si", "Si", "Si", "Si", "C", "C", "C", "C", "C", "C", "C", "Si", "Si", "Si", "Si", "Si", "Si", "Si", "C", "C", "C", "C", "C", "C", "C", "Si", "Si", "Si", "Si", "Si", "Si", "Si", "C", "C", "C", "C", "C", "C", "C", "Si", "Si", "Si", "Si", "Si", "Si", "Si", "C", "C", "C", "C", "C", "C", "C", "Si", "Si", "Si", "Si", "Si", "Si", "Si", "C", "C", "C", "C", "C", "C", "C", "Si", "Si", "Si", "Si", "Si", "Si", "Si", "C", "C", "C", "C", "C", "C", "C", "Si", "Si", "Si", "Si", "Si", "Si", "Si", "C", "C", "C", "C", "C", "C", "C", "Si", "Si", "Si", "Si", "Si", "Si", "Si", "Pd", "Pd", "Pd", "Pd", "Pd", "Pd", "Pd", "Pd", "Be", "Be", "Be", "Be", "Be", "Be", "Be", "Be", "Pd", "Pd", "Pd", "Pd", "Pd", "Pd", "Pd", "Pd", "Be", "Be", "Be", "Be", "Be", "Be", "Be", "Be", "Pd", "Pd", "Pd", "Pd", "Pd", "Pd", "Pd", "Pd", "Be", "Be", "Be", "Be", "Be", "Be", "Be", "Be"], "cartesian_positions_angstrom": [[1.058, 5.328, -15.678], [-2.59, 6.316, -15.678], [-3.94, 8.653, -15.662], [2.406, 2.991, -15.668], [-0.292, 7.666, -15.658], [-1.239, 3.979, -15.658], [-6.251, 7.328, -15.632], [0.103, 1.652, -15.636], [-3.079, 4.485, -14.157], [-0.762, 5.823, -14.156], [-2.153, 8.131, -14.136], [-4.385, 6.845, -14.13], [-1.776, 2.129, -14.132], [0.626, 3.513, -14.124], [4.165, 2.454, -14.104], [1.986, 1.196, -14.094], [0.078, 1.664, -12.776], [-6.249, 7.297, -12.772], [-1.274, 4.019, -12.759], [-0.272, 7.614, -12.751], [-2.619, 6.348, -12.696], [1.069, 5.288, -12.675], [-3.958, 8.654, -12.579], [2.397, 2.974, -12.567], [1.531, 4.433, -10.426], [-3.087, 7.106, -10.425], [3.062, 1.772, -10.421], [-0.005, 7.114, -10.412], [-1.533, 4.434, -10.408], [0.008, 1.777, -10.394], [-6.152, 7.115, -10.395], [-3.08, 3.557, -9.775], [-1.538, 6.216, -9.776], [-3.076, 8.884, -9.768], [3.077, 3.557, -9.767], [-4.617, 6.224, -9.761], [0.003, 3.551, -9.758], [1.538, 0.891, -9.748], [-3.077, 3.554, -7.872], [-1.538, 6.22, -7.872], [-3.077, 8.883, -7.866], [-4.613, 6.22, -7.866], [3.077, 3.555, -7.865], [0.002, 3.555, -7.864], [-6.152, 8.884, -7.859], [-3.075, 5.33, -7.254], [-1.537, 7.995, -7.254], [-1.539, 2.667, -7.253], [-7.692, 7.995, -7.25], [-0.0, 5.332, -7.254], [-4.614, 7.995, -7.248], [1.54, 2.668, -7.247], [-4.613, 7.994, -5.35], [-3.075, 5.33, -5.352], [-1.537, 7.994, -5.352], [-1.538, 2.666, -5.352], [0.001, 5.331, -5.352], [0.0, 0.0, -5.35], [1.54, 2.666, -5.349], [1.539, 0.888, -4.721], [-4.614, 6.217, -4.722], [-3.076, 8.882, -4.72], [-3.076, 3.553, -4.722], [-1.538, 6.218, -4.722], [3.078, 3.554, -4.72], [0.0, 3.554, -4.721], [1.538, 0.888, -2.831], [-4.615, 6.217, -2.831], [-3.077, 8.882, -2.831], [-3.077, 3.553, -2.831], [-1.538, 6.217, -2.831], [3.077, 3.553, -2.831], [0.0, 3.553, -2.831], [0.0, 1.776, -2.204], [-6.153, 7.105, -2.204], [-4.615, 9.77, -2.204], [0.0, 7.105, -2.204], [-3.077, 7.105, -2.204], [1.538, 4.441, -2.204], [-1.538, 4.441, -2.204], [0.0, 1.776, -0.317], [-6.153, 7.105, -0.317], [-4.615, 9.77, -0.317], [0.0, 7.105, -0.317], [-3.077, 7.105, -0.317], [1.538, 4.441, -0.317], [-1.538, 4.441, -0.317], [-4.615, 7.993, 0.307], [-3.077, 5.329, 0.307], [-1.538, 7.993, 0.307], [-1.538, 2.664, 0.307], [0.0, 5.329, 0.307], [0.0, 0.0, 0.307], [1.538, 2.664, 0.307], [-4.615, 7.993, 2.2], [-3.077, 5.329, 2.2], [-1.538, 7.993, 2.2], [-1.538, 2.664, 2.2], [0.0, 5.329, 2.2], [0.0, 0.0, 2.2], [1.538, 2.664, 2.2], [0.0, 1.776, 2.831], [-6.153, 7.105, 2.831], [-4.615, 9.77, 2.831], [0.0, 7.105, 2.831], [-3.077, 7.105, 2.831], [1.538, 4.441, 2.831], [-1.538, 4.441, 2.831], [-0.002, 1.77, 4.71], [-6.155, 7.098, 4.727], [-4.611, 9.767, 4.723], [-0.0, 7.111, 4.715], [-3.084, 7.105, 4.725], [1.544, 4.437, 4.707], [-1.54, 4.44, 4.7], [1.539, 0.885, 5.342], [-4.622, 6.219, 5.39], [-3.076, 8.875, 5.384], [-3.078, 3.552, 5.33], [-1.538, 6.217, 5.326], [3.078, 3.547, 5.365], [0.001, 3.551, 5.313], [0.003, 3.552, 7.178], [-1.532, 6.205, 7.196], [-3.08, 3.55, 7.206], [1.535, 0.901, 7.22], [3.071, 3.545, 7.264], [-3.067, 8.869, 7.287], [-4.623, 6.217, 7.303], [-1.538, 2.673, 7.816], [0.012, 5.318, 7.811], [-3.069, 5.316, 7.838], [1.516, 2.676, 7.853], [-7.682, 7.992, 7.878], [-4.624, 8.018, 7.916], [-1.534, 7.951, 7.918], [-1.393, 2.974, 9.661], [-2.701, 5.317, 9.69], [-0.187, 5.187, 9.693], [-7.384, 8.148, 9.742], [1.196, 2.558, 9.744], [-4.914, 8.255, 9.783], [-1.603, 7.52, 9.79], [1.668, 4.577, 11.16], [3.118, 2.238, 11.199], [0.327, 7.006, 11.239], [-5.827, 6.641, 11.334], [-3.397, 7.806, 11.621], [-0.63, 3.269, 11.925], [0.722, 1.009, 11.992], [-1.956, 5.588, 12.01], [-3.952, 6.074, 13.105], [-2.889, 9.696, 13.118], [-1.44, 7.529, 13.135], [-1.23, 1.413, 13.171], [-2.534, 3.674, 13.17], [-5.105, 8.43, 13.175], [0.0, 5.13, 13.18], [1.304, 2.901, 13.198], [-3.33, 7.923, 14.626], [0.338, 6.942, 14.651], [-5.64, 6.593, 14.679], [3.035, 2.282, 14.673], [1.696, 4.618, 14.756], [-0.612, 3.281, 14.743], [0.731, 0.937, 14.755], [-1.97, 5.613, 14.768], [-0.146, 5.126, 16.214], [-1.485, 7.449, 16.192], [-2.84, 9.749, 16.187], [-1.092, 1.436, 16.216], [-2.46, 3.793, 16.216], [-3.818, 6.103, 16.188], [-5.13, 8.426, 16.186], [1.21, 2.764, 16.213], [0.336, 6.941, 17.73], [-5.624, 6.602, 17.728], [0.728, 0.935, 17.704], [-0.621, 3.275, 17.71], [-1.973, 5.613, 17.694], [-3.319, 7.937, 17.674], [3.033, 2.27, 17.703], [1.687, 4.606, 17.721], [-0.148, 5.105, 19.2], [-1.499, 7.448, 19.206], [-2.833, 9.764, 19.205], [-1.089, 1.433, 19.199], [-2.444, 3.778, 19.199], [-3.8, 6.118, 19.204], [-5.14, 8.432, 19.205], [1.204, 2.759, 19.199]]}, "structure_relaxed_in_r2scan": {"lattice_angstrom": [[4.615, 2.664, 0.0], [-7.692, 7.993, 0.0], [0.622, -0.735, 36.361]], "species": ["Pd", "Pd", "Pd", "Pd", "Pd", "Pd", "Pd", "Pd", "Be", "Be", "Be", "Be", "Be", "Be", "Be", "Be", "Pd", "Pd", "Pd", "Pd", "Pd", "Pd", "Pd", "Pd", "Si", "Si", "Si", "Si", "Si", "Si", "Si", "C", "C", "C", "C", "C", "C", "C", "Si", "Si", "Si", "Si", "Si", "Si", "Si", "C", "C", "C", "C", "C", "C", "C", "Si", "Si", "Si", "Si", "Si", "Si", "Si", "C", "C", "C", "C", "C", "C", "C", "Si", "Si", "Si", "Si", "Si", "Si", "Si", "C", "C", "C", "C", "C", "C", "C", "Si", "Si", "Si", "Si", "Si", "Si", "Si", "C", "C", "C", "C", "C", "C", "C", "Si", "Si", "Si", "Si", "Si", "Si", "Si", "C", "C", "C", "C", "C", "C", "C", "Si", "Si", "Si", "Si", "Si", "Si", "Si", "C", "C", "C", "C", "C", "C", "C", "Si", "Si", "Si", "Si", "Si", "Si", "Si", "C", "C", "C", "C", "C", "C", "C", "Si", "Si", "Si", "Si", "Si", "Si", "Si", "Pd", "Pd", "Pd", "Pd", "Pd", "Pd", "Pd", "Pd", "Be", "Be", "Be", "Be", "Be", "Be", "Be", "Be", "Pd", "Pd", "Pd", "Pd", "Pd", "Pd", "Pd", "Pd", "Be", "Be", "Be", "Be", "Be", "Be", "Be", "Be", "Pd", "Pd", "Pd", "Pd", "Pd", "Pd", "Pd", "Pd", "Be", "Be", "Be", "Be", "Be", "Be", "Be", "Be"], "cartesian_positions_angstrom": [[1.061, 5.336, -15.682], [-2.589, 6.331, -15.675], [-3.936, 8.665, -15.668], [2.41, 3.001, -15.669], [-0.289, 7.675, -15.661], [-1.24, 3.993, -15.656], [-6.249, 7.341, -15.635], [0.106, 1.667, -15.643], [-3.084, 4.502, -14.142], [-0.754, 5.83, -14.14], [-2.152, 8.142, -14.13], [-4.383, 6.862, -14.112], [-1.784, 2.139, -14.121], [0.638, 3.528, -14.106], [4.157, 2.464, -14.101], [2.0, 1.217, -14.076], [0.077, 1.678, -12.787], [-6.252, 7.308, -12.778], [-1.282, 4.036, -12.766], [-0.274, 7.62, -12.751], [-2.627, 6.37, -12.697], [1.067, 5.296, -12.667], [-3.963, 8.674, -12.585], [2.394, 2.988, -12.563], [1.53, 4.432, -10.428], [-3.079, 7.092, -10.426], [3.063, 1.763, -10.423], [0.001, 7.102, -10.428], [-1.53, 4.433, -10.421], [0.016, 1.776, -10.413], [-6.142, 7.107, -10.413], [-3.075, 3.554, -9.767], [-1.532, 6.209, -9.765], [-3.071, 8.875, -9.772], [3.081, 3.552, -9.772], [-4.614, 6.215, -9.756], [0.004, 3.546, -9.752], [1.539, 0.883, -9.744], [-3.078, 3.55, -7.877], [-1.54, 6.212, -7.877], [-3.08, 8.876, -7.875], [-4.616, 6.212, -7.874], [3.073, 3.548, -7.876], [-0.001, 3.549, -7.872], [-6.155, 8.877, -7.867], [-3.078, 5.325, -7.243], [-1.54, 7.988, -7.244], [-1.541, 2.66, -7.244], [-7.695, 7.988, -7.244], [-0.0, 5.326, -7.243], [-4.616, 7.989, -7.24], [1.537, 2.661, -7.24], [-4.615, 7.991, -5.352], [-3.076, 5.327, -5.353], [-1.539, 7.991, -5.354], [-1.539, 2.663, -5.353], [0.0, 5.328, -5.353], [-0.002, -0.003, -5.353], [1.538, 2.663, -5.352], [1.538, 0.886, -4.716], [-4.615, 6.215, -4.716], [-3.076, 8.88, -4.716], [-3.077, 3.551, -4.716], [-1.538, 6.215, -4.716], [3.076, 3.552, -4.715], [-0.0, 3.551, -4.716], [1.538, 0.888, -2.831], [-4.615, 6.217, -2.831], [-3.077, 8.882, -2.831], [-3.077, 3.553, -2.831], [-1.538, 6.217, -2.831], [3.077, 3.553, -2.831], [0.0, 3.553, -2.831], [0.0, 1.776, -2.204], [-6.153, 7.105, -2.204], [-4.615, 9.77, -2.204], [0.0, 7.105, -2.204], [-3.077, 7.105, -2.204], [1.538, 4.441, -2.204], [-1.538, 4.441, -2.204], [0.0, 1.776, -0.317], [-6.153, 7.105, -0.317], [-4.615, 9.77, -0.317], [0.0, 7.105, -0.317], [-3.077, 7.105, -0.317], [1.538, 4.441, -0.317], [-1.538, 4.441, -0.317], [-4.615, 7.993, 0.307], [-3.077, 5.329, 0.307], [-1.538, 7.993, 0.307], [-1.538, 2.664, 0.307], [0.0, 5.329, 0.307], [0.0, 0.0, 0.307], [1.538, 2.664, 0.307], [-4.615, 7.993, 2.2], [-3.077, 5.329, 2.2], [-1.538, 7.993, 2.2], [-1.538, 2.664, 2.2], [0.0, 5.329, 2.2], [0.0, 0.0, 2.2], [1.538, 2.664, 2.2], [0.0, 1.776, 2.831], [-6.153, 7.105, 2.831], [-4.615, 9.77, 2.831], [0.0, 7.105, 2.831], [-3.077, 7.105, 2.831], [1.538, 4.441, 2.831], [-1.538, 4.441, 2.831], [-0.001, 1.774, 4.71], [-6.155, 7.102, 4.73], [-4.608, 9.771, 4.725], [0.001, 7.116, 4.72], [-3.085, 7.11, 4.728], [1.545, 4.443, 4.712], [-1.541, 4.443, 4.703], [1.539, 0.89, 5.333], [-4.62, 6.224, 5.385], [-3.075, 8.88, 5.379], [-3.076, 3.557, 5.335], [-1.539, 6.22, 5.321], [3.081, 3.554, 5.355], [-0.001, 3.555, 5.305], [0.006, 3.562, 7.169], [-1.534, 6.214, 7.191], [-3.085, 3.556, 7.22], [1.532, 0.904, 7.21], [3.073, 3.553, 7.256], [-3.072, 8.877, 7.291], [-4.624, 6.228, 7.304], [-1.533, 2.681, 7.813], [0.006, 5.323, 7.804], [-3.069, 5.33, 7.847], [1.518, 2.686, 7.823], [-7.682, 8.0, 7.875], [-4.631, 8.028, 7.91], [-1.535, 7.957, 7.905], [-1.342, 2.901, 9.663], [-2.71, 5.391, 9.706], [-0.232, 5.196, 9.683], [-7.394, 8.204, 9.745], [1.245, 2.544, 9.706], [-4.954, 8.279, 9.772], [-1.55, 7.524, 9.772], [1.646, 4.574, 11.128], [3.108, 2.241, 11.234], [0.367, 7.021, 11.23], [-5.85, 6.644, 11.32], [-3.394, 7.754, 11.552], [-0.637, 3.26, 11.928], [0.712, 0.993, 12.054], [-1.911, 5.585, 12.063], [-3.949, 6.049, 13.095], [-2.898, 9.666, 13.105], [-1.433, 7.564, 13.108], [-1.27, 1.431, 13.185], [-2.544, 3.654, 13.183], [-5.081, 8.389, 13.145], [0.042, 5.098, 13.197], [1.296, 2.922, 13.206], [-3.317, 7.908, 14.61], [0.318, 6.929, 14.662], [-5.638, 6.598, 14.676], [3.035, 2.263, 14.649], [1.695, 4.612, 14.82], [-0.61, 3.272, 14.754], [0.73, 0.93, 14.791], [-1.983, 5.596, 14.801], [-0.162, 5.113, 16.234], [-1.487, 7.448, 16.203], [-2.843, 9.732, 16.189], [-1.085, 1.418, 16.227], [-2.458, 3.789, 16.231], [-3.829, 6.096, 16.193], [-5.117, 8.426, 16.188], [1.211, 2.754, 16.227], [0.333, 6.924, 17.742], [-5.619, 6.592, 17.734], [0.733, 0.926, 17.732], [-0.626, 3.268, 17.743], [-1.985, 5.609, 17.736], [-3.32, 7.935, 17.704], [3.036, 2.265, 17.725], [1.687, 4.592, 17.752], [-0.153, 5.098, 19.22], [-1.491, 7.448, 19.221], [-2.824, 9.759, 19.218], [-1.084, 1.429, 19.219], [-2.447, 3.77, 19.22], [-3.813, 6.107, 19.227], [-5.144, 8.422, 19.224], [1.198, 2.75, 19.22]]}}, {"contact_face": "(110)", "contact_strains_percent": [3.1, -5.3], "area_angstrom2": 65.6, "formula": "C72Be37Pd42Si82", "electron_barrier_eV": 0.9, "hole_barrier_eV": 2.01, "interface_energy_J_per_m2": 1.62, "rough_electron_barrier_at_the_opposite_face_eV": 1.5, "k_mesh": [6, 2, 1], "largest_force_eV_per_angstrom": 0.066, "relaxation_settled": true, "thickest_mixed_layer_angstrom": 0.0, "contact_atoms": 79, "contact_atoms_over_3.6_angstrom_from_the_semiconductors": 51, "structure_from_the_learned_potential": {"lattice_angstrom": [[4.615, 2.664, 0.0], [-6.153, 10.658, 0.0], [-3.558, 3.188, 38.828]], "species": ["Be", "Be", "Be", "Be", "Be", "Be", "Pd", "Pd", "Pd", "Pd", "Pd", "Pd", "Pd", "Pd", "Be", "Be", "Be", "Be", "Pd", "Pd", "Pd", "Pd", "Si", "Si", "Si", "Si", "Si", "Si", "Si", "Si", "Si", "Si", "C", "C", "C", "C", "C", "C", "C", "C", "Si", "Si", "Si", "Si", "Si", "Si", "Si", "Si", "C", "C", "C", "C", "C", "C", "C", "C", "Si", "Si", "Si", "Si", "Si", "Si", "Si", "Si", "C", "C", "C", "C", "C", "C", "C", "C", "Si", "Si", "Si", "Si", "Si", "Si", "Si", "Si", "C", "C", "C", "C", "C", "C", "C", "C", "Si", "Si", "Si", "Si", "Si", "Si", "Si", "Si", "C", "C", "C", "C", "C", "C", "C", "C", "Si", "Si", "Si", "Si", "Si", "Si", "Si", "Si", "C", "C", "C", "C", "C", "C", "C", "C", "Si", "Si", "Si", "Si", "Si", "Si", "Si", "Si", "C", "C", "C", "C", "C", "C", "C", "C", "Si", "Si", "Si", "Si", "Si", "Si", "Si", "Si", "C", "C", "C", "C", "C", "C", "C", "C", "Si", "Si", "Si", "Si", "Si", "Si", "Si", "Si", "C", "C", "C", "C", "C", "C", "C", "C", "Si", "Si", "Si", "Si", "Si", "Si", "Si", "Si", "Pd", "Pd", "Be", "Pd", "Pd", "Pd", "Pd", "Be", "Be", "Pd", "Pd", "Pd", "Pd", "Pd", "Pd", "Be", "Be", "Be", "Be", "Be", "Be", "Pd", "Be", "Pd", "Be", "Pd", "Be", "Pd", "Be", "Pd", "Be", "Pd", "Be", "Pd", "Be", "Pd", "Be", "Pd", "Be", "Pd", "Be", "Pd", "Be", "Pd", "Be", "Pd", "Be", "Pd", "Be", "Pd", "Be", "Pd", "Be", "Pd", "Be", "Pd", "Be"], "cartesian_positions_angstrom": [[1.178, 1.592, -14.875], [3.506, 2.891, -14.875], [1.404, 6.462, -14.85], [-2.934, 8.641, -14.846], [-0.576, 10.021, -14.826], [-0.835, 5.153, -14.827], [-1.011, 2.685, -14.938], [-2.8, 11.104, -14.931], [-0.768, 7.608, -14.91], [-3.027, 6.188, -14.911], [-5.11, 9.795, -14.783], [1.313, 4.007, -14.789], [-1.741, 9.395, -12.838], [-1.96, 4.449, -12.842], [-1.896, 6.886, -12.858], [0.406, 8.239, -12.855], [-1.619, 11.719, -12.846], [0.118, 3.392, -12.851], [0.003, 1.091, -12.76], [2.484, 2.124, -12.761], [-3.953, 7.867, -12.743], [0.219, 5.972, -12.742], [-4.019, 10.376, -12.633], [2.36, 4.654, -12.635], [-1.558, 4.453, -10.446], [-1.539, 9.749, -10.443], [-3.116, 7.138, -10.439], [0.006, 7.058, -10.438], [3.043, 1.804, -10.392], [0.006, 1.736, -10.39], [-4.581, 9.798, -10.373], [1.579, 4.459, -10.374], [0.004, 3.551, -9.829], [-1.541, 11.553, -9.828], [-0.003, 8.854, -9.8], [-1.566, 6.232, -9.8], [-3.072, 8.887, -9.731], [1.544, 6.222, -9.732], [1.54, 0.9, -9.704], [3.086, 3.551, -9.703], [-0.0, 3.554, -7.894], [-1.539, 11.547, -7.894], [0.002, 8.873, -7.893], [-1.546, 6.225, -7.893], [1.541, 6.224, -7.86], [-3.071, 8.883, -7.859], [1.539, 0.893, -7.836], [3.08, 3.553, -7.836], [-0.004, 10.653, -7.266], [-0.006, 5.329, -7.267], [-1.533, 7.992, -7.252], [1.539, 8.001, -7.252], [-1.532, 2.672, -7.243], [-3.068, 10.662, -7.243], [-1.536, 13.313, -7.235], [1.531, 2.673, -7.236], [-4.616, 7.992, -5.36], [-3.071, 10.659, -5.348], [-3.076, 5.334, -5.355], [-1.533, 7.992, -5.355], [-1.534, 2.669, -5.348], [-0.002, 5.33, -5.361], [0.002, -0.005, -5.344], [1.533, 2.669, -5.344], [-1.535, 11.543, -4.716], [1.54, 0.889, -4.718], [0.001, 8.884, -4.721], [-3.076, 8.879, -4.724], [1.537, 6.219, -4.724], [-1.537, 6.217, -4.721], [3.077, 3.553, -4.718], [-0.001, 3.558, -4.716], [-1.538, 11.546, -2.831], [1.538, 0.888, -2.831], [0.0, 8.882, -2.831], [-3.077, 8.882, -2.831], [1.538, 6.217, -2.831], [-1.538, 6.217, -2.831], [3.077, 3.553, -2.831], [0.0, 3.553, -2.831], [-3.077, 12.434, -2.204], [0.0, 1.776, -2.204], [-1.538, 9.77, -2.204], [-4.615, 9.77, -2.204], [0.0, 7.105, -2.204], [-3.077, 7.105, -2.204], [1.538, 4.441, -2.204], [-1.538, 4.441, -2.204], [-3.077, 12.434, -0.317], [0.0, 1.776, -0.317], [-1.538, 9.77, -0.317], [-4.615, 9.77, -0.317], [0.0, 7.105, -0.317], [-3.077, 7.105, -0.317], [1.538, 4.441, -0.317], [-1.538, 4.441, -0.317], [-4.615, 7.993, 0.307], [-3.077, 10.658, 0.307], [-3.077, 5.329, 0.307], [-1.538, 7.993, 0.307], [-1.538, 2.664, 0.307], [0.0, 5.329, 0.307], [0.0, 0.0, 0.307], [1.538, 2.664, 0.307], [-4.615, 7.993, 2.2], [-3.077, 10.658, 2.2], [-3.077, 5.329, 2.2], [-1.538, 7.993, 2.2], [-1.538, 2.664, 2.2], [0.0, 5.329, 2.2], [0.0, 0.0, 2.2], [1.538, 2.664, 2.2], [-3.077, 12.434, 2.831], [0.0, 1.776, 2.831], [-1.538, 9.77, 2.831], [-4.615, 9.77, 2.831], [0.0, 7.105, 2.831], [-3.077, 7.105, 2.831], [1.538, 4.441, 2.831], [-1.538, 4.441, 2.831], [-3.077, 12.428, 4.72], [0.001, 1.772, 4.716], [-1.541, 9.768, 4.722], [-4.617, 9.766, 4.724], [-0.001, 7.107, 4.712], [-3.078, 7.106, 4.717], [1.541, 4.439, 4.711], [-1.537, 4.441, 4.711], [-1.541, 11.543, 5.362], [1.537, 0.883, 5.358], [-0.001, 8.883, 5.348], [-3.08, 8.88, 5.359], [1.537, 6.218, 5.332], [-1.538, 6.218, 5.34], [3.078, 3.544, 5.345], [0.005, 3.551, 5.337], [1.535, 6.222, 7.205], [0.007, 3.553, 7.212], [-1.535, 6.22, 7.22], [3.078, 3.541, 7.224], [0.001, 8.882, 7.231], [-4.616, 11.537, 7.246], [-3.081, 8.876, 7.248], [-1.543, 11.541, 7.252], [-1.539, 2.662, 7.804], [0.002, 5.33, 7.846], [-3.07, 5.331, 7.85], [-1.532, 7.995, 7.864], [1.539, 2.657, 7.873], [-0.01, 10.653, 7.89], [-6.154, 10.653, 7.895], [-3.081, 10.65, 7.899], [-1.544, 2.668, 9.66], [0.007, 5.341, 9.731], [-3.056, 5.332, 9.734], [-1.519, 7.988, 9.752], [1.539, 2.665, 9.764], [-0.013, 10.637, 9.785], [-3.086, 10.634, 9.795], [4.604, 2.668, 9.793], [-0.015, 3.556, 10.321], [1.551, 6.214, 10.327], [3.066, 3.581, 10.364], [-1.511, 6.224, 10.375], [-3.084, 8.843, 10.397], [0.021, 8.859, 10.41], [-4.616, 11.544, 10.44], [-1.56, 11.544, 10.442], [-0.359, 3.445, 12.153], [1.792, 6.018, 12.186], [2.982, 4.006, 12.2], [-3.037, 8.439, 12.239], [-1.708, 6.467, 12.252], [0.438, 8.83, 12.286], [-1.734, 11.648, 12.33], [-4.47, 11.502, 12.331], [0.291, 6.846, 13.717], [-3.013, 10.154, 13.763], [1.023, 4.276, 13.77], [2.942, 2.401, 13.794], [-1.512, 4.73, 13.802], [-0.224, 10.569, 13.805], [0.213, 1.901, 13.853], [-1.342, 8.49, 13.868], [-5.439, 10.232, 14.047], [2.126, 5.038, 15.643], [-2.222, 7.166, 15.642], [0.05, 8.58, 15.898], [-1.914, 11.97, 15.962], [-4.358, 10.915, 16.005], [-0.191, 3.662, 15.992], [-2.077, 9.603, 15.912], [1.886, 2.622, 15.917], [-0.116, 6.024, 15.913], [-0.426, 1.101, 15.951], [-2.469, 4.754, 15.942], [-4.334, 8.407, 16.016], [-3.245, 9.01, 17.94], [-3.131, 11.439, 17.958], [-1.248, 5.43, 17.927], [-1.139, 7.844, 17.76], [0.785, 1.907, 17.981], [1.003, 4.369, 17.813], [-0.928, 10.3, 17.964], [-5.459, 10.096, 17.907], [1.055, 6.771, 17.91], [-3.362, 6.576, 17.806], [3.108, 3.205, 17.925], [-1.402, 2.978, 17.864], [-2.251, 7.208, 19.895], [-2.116, 9.658, 19.966], [-0.212, 3.661, 19.927], [-0.083, 6.096, 19.931], [-4.311, 10.774, 19.947], [1.973, 2.543, 19.957], [0.056, 8.538, 19.907], [-4.418, 8.323, 19.952], [2.091, 4.988, 19.907], [-2.392, 4.762, 19.932], [-1.987, 12.089, 19.947], [-0.35, 1.212, 19.957], [-1.237, 5.439, 21.942], [-1.109, 7.862, 21.913], [0.813, 1.889, 21.949], [0.952, 4.325, 21.944], [-3.268, 8.971, 21.965], [-3.15, 11.424, 21.93], [1.08, 6.753, 21.939], [-3.399, 6.538, 21.923], [3.12, 3.219, 21.972], [-1.375, 2.982, 21.922], [-0.957, 10.303, 21.948], [-5.456, 10.093, 21.938]]}, "structure_relaxed_in_r2scan": {"lattice_angstrom": [[4.615, 2.664, 0.0], [-6.153, 10.658, 0.0], [-3.523, 3.223, 38.797]], "species": ["Be", "Be", "Be", "Be", "Be", "Be", "Pd", "Pd", "Pd", "Pd", "Pd", "Pd", "Pd", "Pd", "Be", "Be", "Be", "Be", "Pd", "Pd", "Pd", "Pd", "Si", "Si", "Si", "Si", "Si", "Si", "Si", "Si", "Si", "Si", "C", "C", "C", "C", "C", "C", "C", "C", "Si", "Si", "Si", "Si", "Si", "Si", "Si", "Si", "C", "C", "C", "C", "C", "C", "C", "C", "Si", "Si", "Si", "Si", "Si", "Si", "Si", "Si", "C", "C", "C", "C", "C", "C", "C", "C", "Si", "Si", "Si", "Si", "Si", "Si", "Si", "Si", "C", "C", "C", "C", "C", "C", "C", "C", "Si", "Si", "Si", "Si", "Si", "Si", "Si", "Si", "C", "C", "C", "C", "C", "C", "C", "C", "Si", "Si", "Si", "Si", "Si", "Si", "Si", "Si", "C", "C", "C", "C", "C", "C", "C", "C", "Si", "Si", "Si", "Si", "Si", "Si", "Si", "Si", "C", "C", "C", "C", "C", "C", "C", "C", "Si", "Si", "Si", "Si", "Si", "Si", "Si", "Si", "C", "C", "C", "C", "C", "C", "C", "C", "Si", "Si", "Si", "Si", "Si", "Si", "Si", "Si", "C", "C", "C", "C", "C", "C", "C", "C", "Si", "Si", "Si", "Si", "Si", "Si", "Si", "Si", "Pd", "Pd", "Be", "Pd", "Pd", "Pd", "Pd", "Be", "Be", "Pd", "Pd", "Pd", "Pd", "Pd", "Pd", "Be", "Be", "Be", "Be", "Be", "Be", "Pd", "Be", "Pd", "Be", "Pd", "Be", "Pd", "Be", "Pd", "Be", "Pd", "Be", "Pd", "Be", "Pd", "Be", "Pd", "Be", "Pd", "Be", "Pd", "Be", "Pd", "Be", "Pd", "Be", "Pd", "Be", "Pd", "Be", "Pd", "Be", "Pd", "Be", "Pd", "Be"], "cartesian_positions_angstrom": [[1.134, 1.566, -14.838], [3.458, 2.861, -14.836], [1.344, 6.431, -14.823], [-2.99, 8.602, -14.824], [-0.612, 9.996, -14.82], [-0.876, 5.135, -14.813], [-1.066, 2.67, -14.932], [-2.841, 11.061, -14.927], [-0.819, 7.587, -14.916], [-3.068, 6.152, -14.917], [-5.151, 9.761, -14.767], [1.269, 3.985, -14.774], [-1.797, 9.368, -12.85], [-2.017, 4.417, -12.846], [-1.958, 6.864, -12.854], [0.352, 8.199, -12.85], [-1.68, 11.69, -12.847], [0.056, 3.368, -12.858], [-0.068, 1.074, -12.785], [2.429, 2.076, -12.78], [-4.005, 7.812, -12.774], [0.144, 5.953, -12.767], [-4.082, 10.33, -12.612], [2.286, 4.625, -12.608], [-1.53, 4.469, -10.457], [-1.51, 9.763, -10.459], [-3.093, 7.166, -10.458], [0.045, 7.062, -10.456], [3.072, 1.823, -10.403], [0.036, 1.751, -10.405], [-4.559, 9.823, -10.341], [1.611, 4.464, -10.339], [0.027, 3.564, -9.817], [-1.516, 11.564, -9.818], [0.025, 8.865, -9.808], [-1.541, 6.248, -9.809], [-3.046, 8.909, -9.731], [1.577, 6.232, -9.728], [1.566, 0.921, -9.695], [3.118, 3.562, -9.693], [0.014, 3.561, -7.893], [-1.525, 11.555, -7.893], [0.015, 8.876, -7.902], [-1.536, 6.234, -7.902], [1.559, 6.23, -7.863], [-3.055, 8.893, -7.865], [1.555, 0.906, -7.836], [3.1, 3.559, -7.836], [0.012, 10.659, -7.264], [0.006, 5.34, -7.264], [-1.522, 7.999, -7.248], [1.551, 8.006, -7.247], [-1.517, 2.677, -7.234], [-3.056, 10.67, -7.235], [-1.519, 13.322, -7.226], [1.546, 2.683, -7.226], [-4.61, 7.994, -5.362], [-3.065, 10.664, -5.349], [-3.07, 5.337, -5.357], [-1.529, 7.996, -5.357], [-1.528, 2.673, -5.348], [0.003, 5.333, -5.362], [0.01, -0.002, -5.343], [1.541, 2.674, -5.343], [-1.529, 11.546, -4.712], [1.546, 0.893, -4.713], [0.006, 8.885, -4.718], [-3.072, 8.883, -4.721], [1.542, 6.221, -4.72], [-1.533, 6.221, -4.718], [3.084, 3.558, -4.713], [0.005, 3.561, -4.711], [-1.538, 11.546, -2.831], [1.538, 0.888, -2.831], [0.0, 8.882, -2.831], [-3.077, 8.882, -2.831], [1.538, 6.217, -2.831], [-1.538, 6.217, -2.831], [3.077, 3.553, -2.831], [0.0, 3.553, -2.831], [-3.077, 12.434, -2.204], [0.0, 1.776, -2.204], [-1.538, 9.77, -2.204], [-4.615, 9.77, -2.204], [0.0, 7.105, -2.204], [-3.077, 7.105, -2.204], [1.538, 4.441, -2.204], [-1.538, 4.441, -2.204], [-3.077, 12.434, -0.317], [0.0, 1.776, -0.317], [-1.538, 9.77, -0.317], [-4.615, 9.77, -0.317], [0.0, 7.105, -0.317], [-3.077, 7.105, -0.317], [1.538, 4.441, -0.317], [-1.538, 4.441, -0.317], [-4.615, 7.993, 0.307], [-3.077, 10.658, 0.307], [-3.077, 5.329, 0.307], [-1.538, 7.993, 0.307], [-1.538, 2.664, 0.307], [0.0, 5.329, 0.307], [0.0, 0.0, 0.307], [1.538, 2.664, 0.307], [-4.615, 7.993, 2.2], [-3.077, 10.658, 2.2], [-3.077, 5.329, 2.2], [-1.538, 7.993, 2.2], [-1.538, 2.664, 2.2], [0.0, 5.329, 2.2], [0.0, 0.0, 2.2], [1.538, 2.664, 2.2], [-3.077, 12.434, 2.831], [0.0, 1.776, 2.831], [-1.538, 9.77, 2.831], [-4.615, 9.77, 2.831], [0.0, 7.105, 2.831], [-3.077, 7.105, 2.831], [1.538, 4.441, 2.831], [-1.538, 4.441, 2.831], [-3.077, 12.43, 4.72], [0.003, 1.774, 4.719], [-1.541, 9.769, 4.722], [-4.618, 9.768, 4.724], [0.0, 7.108, 4.712], [-3.076, 7.106, 4.718], [1.543, 4.44, 4.713], [-1.535, 4.442, 4.714], [-1.541, 11.544, 5.36], [1.539, 0.885, 5.359], [0.001, 8.883, 5.346], [-3.08, 8.88, 5.356], [1.538, 6.22, 5.332], [-1.536, 6.22, 5.341], [3.08, 3.546, 5.345], [0.007, 3.553, 5.338], [1.538, 6.221, 7.211], [0.009, 3.555, 7.219], [-1.531, 6.22, 7.225], [3.079, 3.543, 7.23], [0.002, 8.884, 7.232], [-4.616, 11.541, 7.252], [-3.08, 8.879, 7.248], [-1.543, 11.542, 7.253], [-1.536, 2.665, 7.807], [0.005, 5.331, 7.848], [-3.067, 5.331, 7.846], [-1.532, 7.997, 7.857], [1.54, 2.662, 7.873], [-0.008, 10.654, 7.878], [-6.153, 10.655, 7.889], [-3.08, 10.65, 7.893], [-1.533, 2.676, 9.668], [0.014, 5.346, 9.744], [-3.053, 5.334, 9.737], [-1.518, 7.992, 9.749], [1.542, 2.674, 9.775], [-0.01, 10.638, 9.779], [-3.083, 10.636, 9.797], [4.607, 2.669, 9.794], [-0.012, 3.563, 10.34], [1.56, 6.218, 10.336], [3.074, 3.59, 10.367], [-1.507, 6.234, 10.372], [-3.084, 8.842, 10.393], [0.022, 8.86, 10.401], [-4.611, 11.548, 10.433], [-1.555, 11.54, 10.438], [-0.373, 3.464, 12.176], [1.809, 6.017, 12.198], [2.986, 3.996, 12.211], [-3.065, 8.439, 12.24], [-1.688, 6.496, 12.25], [0.445, 8.834, 12.273], [-1.724, 11.643, 12.317], [-4.482, 11.493, 12.314], [0.316, 6.867, 13.725], [-3.022, 10.164, 13.743], [1.03, 4.272, 13.773], [2.958, 2.37, 13.784], [-1.512, 4.795, 13.82], [-0.25, 10.537, 13.805], [0.23, 1.903, 13.842], [-1.372, 8.448, 13.853], [-5.434, 10.226, 14.029], [2.088, 5.037, 15.721], [-2.214, 7.146, 15.701], [0.045, 8.575, 15.91], [-1.907, 11.957, 15.964], [-4.372, 10.919, 16.001], [-0.212, 3.644, 15.977], [-2.101, 9.586, 15.886], [1.896, 2.624, 15.894], [-0.127, 6.016, 15.917], [-0.445, 1.087, 15.933], [-2.465, 4.75, 15.96], [-4.323, 8.423, 16.006], [-3.24, 8.999, 17.928], [-3.135, 11.434, 17.942], [-1.253, 5.422, 17.951], [-1.14, 7.842, 17.786], [0.779, 1.9, 17.975], [0.981, 4.357, 17.816], [-0.931, 10.302, 17.961], [-5.462, 10.094, 17.898], [1.046, 6.768, 17.922], [-3.366, 6.577, 17.812], [3.099, 3.198, 17.91], [-1.407, 2.967, 17.87], [-2.259, 7.209, 19.911], [-2.114, 9.662, 19.946], [-0.219, 3.661, 19.922], [-0.084, 6.096, 19.94], [-4.308, 10.763, 19.932], [1.962, 2.543, 19.943], [0.054, 8.535, 19.907], [-4.422, 8.318, 19.937], [2.085, 4.986, 19.908], [-2.398, 4.761, 19.941], [-1.996, 12.095, 19.934], [-0.35, 1.214, 19.929], [-1.234, 5.437, 21.95], [-1.108, 7.858, 21.887], [0.809, 1.893, 21.927], [0.948, 4.329, 21.932], [-3.269, 8.978, 21.951], [-3.16, 11.432, 21.906], [1.079, 6.76, 21.949], [-3.4, 6.54, 21.926], [3.121, 3.226, 21.949], [-1.381, 2.99, 21.897], [-0.96, 10.306, 21.927], [-5.459, 10.093, 21.915]]}}, {"contact_face": "(111)", "contact_strains_percent": [2.3, 2.3], "area_angstrom2": 57.4, "formula": "C56Be27Pd33Si63", "electron_barrier_eV": 1.13, "hole_barrier_eV": 1.78, "interface_energy_J_per_m2": 1.84, "rough_electron_barrier_at_the_opposite_face_eV": 1.1, "k_mesh": [4, 4, 1], "largest_force_eV_per_angstrom": 0.087, "relaxation_settled": true, "thickest_mixed_layer_angstrom": 0.0, "contact_atoms": 60, "contact_atoms_over_3.6_angstrom_from_the_semiconductors": 39, "structure_from_the_learned_potential": {"lattice_angstrom": [[6.153, 5.329, 0.0], [-7.692, 2.664, 0.0], [-1.531, -2.69, 34.741]], "species": ["Pd", "Pd", "Pd", "Pd", "Be", "Be", "Be", "Be", "Pd", "Pd", "Pd", "Pd", "Be", "Be", "Be", "Be", "Pd", "Pd", "Pd", "Pd", "Si", "Si", "Si", "Si", "Si", "Si", "Si", "C", "C", "C", "C", "C", "C", "C", "Si", "Si", "Si", "Si", "Si", "Si", "Si", "C", "C", "C", "C", "C", "C", "C", "Si", "Si", "Si", "Si", "Si", "Si", "Si", "C", "C", "C", "C", "C", "C", "C", "Si", "Si", "Si", "Si", "Si", "Si", "Si", "C", "C", "C", "C", "C", "C", "C", "Si", "Si", "Si", "Si", "Si", "Si", "Si", "C", "C", "C", "C", "C", "C", "C", "Si", "Si", "Si", "Si", "Si", "Si", "Si", "C", "C", "C", "C", "C", "C", "C", "Si", "Si", "Si", "Si", "Si", "Si", "Si", "C", "C", "C", "C", "C", "C", "C", "Si", "Si", "Si", "Si", "Si", "Si", "Si", "C", "C", "C", "C", "C", "C", "C", "Si", "Si", "Si", "Si", "Si", "Si", "Si", "Pd", "Pd", "Pd", "Pd", "Pd", "Be", "Be", "Be", "Pd", "Pd", "Pd", "Pd", "Be", "Be", "Be", "Be", "Pd", "Pd", "Pd", "Pd", "Be", "Be", "Be", "Be", "Pd", "Pd", "Pd", "Pd", "Be", "Be", "Be", "Be", "Pd", "Pd", "Pd", "Pd", "Be", "Be", "Be", "Be"], "cartesian_positions_angstrom": [[-1.533, 3.595, -15.456], [5.35, 4.877, -15.453], [2.337, 2.206, -15.455], [1.539, 6.224, -15.458], [-3.076, 5.335, -14.684], [-6.178, 2.625, -14.695], [0.819, 4.002, -14.693], [-2.332, 1.381, -14.693], [0.002, 1.781, -13.988], [-3.835, 3.089, -13.837], [-0.753, 5.798, -13.838], [3.048, 4.449, -13.834], [-1.652, 3.529, -13.044], [5.465, 4.803, -13.038], [2.338, 2.336, -13.039], [1.539, 6.223, -12.916], [-6.196, 2.857, -12.389], [0.624, 3.87, -12.387], [-2.118, 1.281, -12.389], [-3.079, 5.33, -12.34], [-0.001, 1.776, -10.486], [4.622, 4.396, -10.457], [-4.581, 4.472, -10.456], [-1.578, 4.459, -10.458], [0.009, 7.093, -10.336], [-3.093, 1.777, -10.336], [1.546, 4.458, -10.334], [-1.519, 0.867, -9.796], [-6.144, 3.583, -9.796], [-0.03, 3.547, -9.798], [3.075, 3.572, -9.749], [-3.089, 3.546, -9.753], [-1.524, 6.213, -9.75], [1.538, 6.22, -9.73], [-1.528, 0.883, -7.88], [-6.152, 3.566, -7.88], [-0.01, 3.549, -7.881], [-3.08, 3.555, -7.864], [3.08, 3.557, -7.862], [-1.536, 6.214, -7.863], [1.539, 6.219, -7.838], [1.533, 2.672, -7.258], [-1.541, 2.658, -7.259], [-7.683, 2.667, -7.258], [-4.621, 2.672, -7.249], [-0.001, 5.321, -7.248], [3.086, 5.333, -7.249], [-3.076, 5.33, -7.246], [-4.616, 2.668, -5.347], [-3.076, 5.33, -5.348], [-1.537, 2.663, -5.352], [0.0, 5.326, -5.347], [0.003, 0.002, -5.352], [1.538, 2.667, -5.352], [3.082, 5.331, -5.348], [-6.154, 3.555, -4.722], [3.077, 3.554, -4.722], [-3.075, 3.552, -4.722], [-1.537, 6.218, -4.722], [-1.535, 0.889, -4.722], [-0.0, 3.551, -4.722], [1.539, 6.218, -4.723], [-6.153, 3.553, -2.831], [3.077, 3.553, -2.831], [-3.077, 3.553, -2.831], [-1.538, 6.217, -2.831], [-1.538, 0.888, -2.831], [0.0, 3.553, -2.831], [1.538, 6.217, -2.831], [0.0, 1.776, -2.204], [1.538, 4.441, -2.204], [-4.615, 4.441, -2.204], [4.615, 4.441, -2.204], [-3.077, 1.776, -2.204], [-1.538, 4.441, -2.204], [0.0, 7.105, -2.204], [0.0, 1.776, -0.317], [1.538, 4.441, -0.317], [-4.615, 4.441, -0.317], [4.615, 4.441, -0.317], [-3.077, 1.776, -0.317], [-1.538, 4.441, -0.317], [0.0, 7.105, -0.317], [-4.615, 2.664, 0.307], [-3.077, 5.329, 0.307], [-1.538, 2.664, 0.307], [0.0, 5.329, 0.307], [0.0, 0.0, 0.307], [1.538, 2.664, 0.307], [3.077, 5.329, 0.307], [-4.615, 2.664, 2.2], [-3.077, 5.329, 2.2], [-1.538, 2.664, 2.2], [0.0, 5.329, 2.2], [0.0, 0.0, 2.2], [1.538, 2.664, 2.2], [3.077, 5.329, 2.2], [0.0, 1.776, 2.831], [1.538, 4.441, 2.831], [-4.615, 4.441, 2.831], [4.615, 4.441, 2.831], [-3.077, 1.776, 2.831], [-1.538, 4.441, 2.831], [0.0, 7.105, 2.831], [-0.003, 1.766, 4.712], [1.546, 4.439, 4.712], [-4.617, 4.439, 4.719], [4.615, 4.439, 4.714], [-3.076, 1.777, 4.719], [-1.543, 4.446, 4.712], [0.002, 7.102, 4.719], [-6.155, 3.546, 5.359], [3.086, 3.549, 5.357], [-3.079, 3.555, 5.358], [-1.542, 6.224, 5.357], [-1.544, 0.88, 5.356], [-0.0, 3.55, 5.307], [1.544, 6.214, 5.358], [-0.001, 3.55, 7.168], [-3.066, 3.56, 7.247], [1.542, 6.198, 7.247], [-6.169, 3.554, 7.247], [3.088, 3.546, 7.249], [-1.543, 6.226, 7.249], [-1.547, 0.876, 7.248], [-0.0, 5.309, 7.813], [-1.524, 2.67, 7.812], [1.522, 2.67, 7.814], [-4.616, 2.661, 7.868], [3.072, 5.321, 7.91], [-3.07, 5.322, 7.912], [-0.002, 0.004, 7.911], [-1.249, 2.486, 9.668], [1.554, 3.001, 9.668], [-0.299, 5.17, 9.669], [-4.617, 2.663, 9.723], [2.817, 4.985, 9.795], [-2.65, 5.265, 9.797], [-0.158, 0.4, 9.798], [1.164, 6.201, 11.144], [-2.877, 3.222, 11.146], [-5.967, 3.891, 11.15], [4.62, 4.439, 11.236], [0.004, 3.549, 11.431], [-0.832, 7.383, 12.195], [3.258, 6.234, 12.196], [-3.944, 5.018, 12.202], [-1.583, 5.309, 12.909], [2.327, 4.04, 12.909], [-0.728, 1.29, 12.911], [-4.611, 2.656, 13.17], [0.716, 5.767, 13.63], [1.576, 1.817, 13.633], [-2.276, 3.049, 13.63], [4.621, 4.432, 13.667], [0.006, 3.544, 14.424], [-0.788, 7.517, 14.557], [3.114, 6.197, 14.556], [-3.846, 4.906, 14.559], [2.287, 3.977, 15.26], [-1.514, 5.299, 15.259], [-0.756, 1.345, 15.261], [-4.609, 2.653, 15.398], [-2.291, 3.107, 16.093], [1.53, 1.765, 16.093], [0.782, 5.746, 16.093], [4.621, 4.428, 16.114], [0.007, 3.538, 16.833], [-3.839, 4.869, 16.917], [3.083, 6.202, 16.915], [-0.762, 7.534, 16.916], [-4.608, 2.648, 17.699], [-0.759, 1.322, 17.683], [-1.528, 5.309, 17.683], [2.309, 3.979, 17.684], [-2.298, 3.109, 18.528], [1.528, 1.751, 18.531], [0.791, 5.744, 18.529], [4.622, 4.424, 18.474]]}, "structure_relaxed_in_r2scan": {"lattice_angstrom": [[6.153, 5.329, 0.0], [-7.692, 2.664, 0.0], [-1.558, -2.701, 34.69]], "species": ["Pd", "Pd", "Pd", "Pd", "Be", "Be", "Be", "Be", "Pd", "Pd", "Pd", "Pd", "Be", "Be", "Be", "Be", "Pd", "Pd", "Pd", "Pd", "Si", "Si", "Si", "Si", "Si", "Si", "Si", "C", "C", "C", "C", "C", "C", "C", "Si", "Si", "Si", "Si", "Si", "Si", "Si", "C", "C", "C", "C", "C", "C", "C", "Si", "Si", "Si", "Si", "Si", "Si", "Si", "C", "C", "C", "C", "C", "C", "C", "Si", "Si", "Si", "Si", "Si", "Si", "Si", "C", "C", "C", "C", "C", "C", "C", "Si", "Si", "Si", "Si", "Si", "Si", "Si", "C", "C", "C", "C", "C", "C", "C", "Si", "Si", "Si", "Si", "Si", "Si", "Si", "C", "C", "C", "C", "C", "C", "C", "Si", "Si", "Si", "Si", "Si", "Si", "Si", "C", "C", "C", "C", "C", "C", "C", "Si", "Si", "Si", "Si", "Si", "Si", "Si", "C", "C", "C", "C", "C", "C", "C", "Si", "Si", "Si", "Si", "Si", "Si", "Si", "Pd", "Pd", "Pd", "Pd", "Pd", "Be", "Be", "Be", "Pd", "Pd", "Pd", "Pd", "Be", "Be", "Be", "Be", "Pd", "Pd", "Pd", "Pd", "Be", "Be", "Be", "Be", "Pd", "Pd", "Pd", "Pd", "Be", "Be", "Be", "Be", "Pd", "Pd", "Pd", "Pd", "Be", "Be", "Be", "Be"], "cartesian_positions_angstrom": [[-1.521, 3.595, -15.444], [5.343, 4.89, -15.442], [2.347, 2.227, -15.454], [1.555, 6.234, -15.454], [-3.058, 5.341, -14.656], [-6.19, 2.636, -14.686], [0.828, 4.012, -14.688], [-2.324, 1.401, -14.681], [0.017, 1.79, -13.963], [-3.827, 3.11, -13.855], [-0.76, 5.826, -13.846], [3.036, 4.446, -13.832], [-1.662, 3.542, -13.033], [5.457, 4.81, -13.022], [2.336, 2.337, -13.021], [1.548, 6.241, -12.896], [-6.173, 2.847, -12.403], [0.618, 3.909, -12.408], [-2.126, 1.288, -12.415], [-3.084, 5.341, -12.342], [-0.01, 1.769, -10.449], [4.624, 4.38, -10.456], [-4.575, 4.476, -10.466], [-1.592, 4.454, -10.466], [0.006, 7.083, -10.353], [-3.095, 1.771, -10.359], [1.549, 4.451, -10.35], [-1.521, 0.85, -9.782], [-6.141, 3.584, -9.795], [-0.039, 3.544, -9.794], [3.067, 3.567, -9.74], [-3.092, 3.533, -9.749], [-1.52, 6.207, -9.744], [1.536, 6.212, -9.729], [-1.529, 0.875, -7.879], [-6.152, 3.564, -7.886], [-0.014, 3.545, -7.884], [-3.084, 3.546, -7.874], [3.075, 3.557, -7.867], [-1.532, 6.211, -7.869], [1.537, 6.215, -7.85], [1.531, 2.669, -7.25], [-1.543, 2.654, -7.251], [-7.683, 2.662, -7.249], [-4.625, 2.666, -7.243], [0.001, 5.317, -7.241], [3.082, 5.332, -7.239], [-3.077, 5.326, -7.244], [-4.619, 2.666, -5.352], [-3.077, 5.327, -5.354], [-1.54, 2.66, -5.355], [-0.001, 5.323, -5.35], [0.003, -0.001, -5.354], [1.536, 2.666, -5.354], [3.08, 5.33, -5.35], [-6.154, 3.555, -4.718], [3.076, 3.552, -4.719], [-3.077, 3.551, -4.719], [-1.538, 6.216, -4.719], [-1.535, 0.886, -4.718], [-0.002, 3.549, -4.718], [1.538, 6.216, -4.719], [-6.153, 3.553, -2.831], [3.077, 3.553, -2.831], [-3.077, 3.553, -2.831], [-1.538, 6.217, -2.831], [-1.538, 0.888, -2.831], [0.0, 3.553, -2.831], [1.538, 6.217, -2.831], [0.0, 1.776, -2.204], [1.538, 4.441, -2.204], [-4.615, 4.441, -2.204], [4.615, 4.441, -2.204], [-3.077, 1.776, -2.204], [-1.538, 4.441, -2.204], [0.0, 7.105, -2.204], [0.0, 1.776, -0.317], [1.538, 4.441, -0.317], [-4.615, 4.441, -0.317], [4.615, 4.441, -0.317], [-3.077, 1.776, -0.317], [-1.538, 4.441, -0.317], [0.0, 7.105, -0.317], [-4.615, 2.664, 0.307], [-3.077, 5.329, 0.307], [-1.538, 2.664, 0.307], [0.0, 5.329, 0.307], [0.0, 0.0, 0.307], [1.538, 2.664, 0.307], [3.077, 5.329, 0.307], [-4.615, 2.664, 2.2], [-3.077, 5.329, 2.2], [-1.538, 2.664, 2.2], [0.0, 5.329, 2.2], [0.0, 0.0, 2.2], [1.538, 2.664, 2.2], [3.077, 5.329, 2.2], [0.0, 1.776, 2.831], [1.538, 4.441, 2.831], [-4.615, 4.441, 2.831], [4.615, 4.441, 2.831], [-3.077, 1.776, 2.831], [-1.538, 4.441, 2.831], [0.0, 7.105, 2.831], [-0.001, 1.768, 4.718], [1.547, 4.442, 4.718], [-4.617, 4.44, 4.728], [4.616, 4.44, 4.72], [-3.075, 1.778, 4.728], [-1.543, 4.446, 4.718], [0.003, 7.103, 4.728], [-6.154, 3.545, 5.359], [3.085, 3.552, 5.354], [-3.08, 3.557, 5.36], [-1.541, 6.224, 5.354], [-1.541, 0.88, 5.355], [0.001, 3.552, 5.301], [1.546, 6.217, 5.359], [0.0, 3.549, 7.163], [-3.067, 3.563, 7.26], [1.546, 6.2, 7.259], [-6.167, 3.55, 7.259], [3.086, 3.549, 7.252], [-1.54, 6.224, 7.252], [-1.543, 0.879, 7.254], [0.004, 5.302, 7.807], [-1.52, 2.675, 7.81], [1.518, 2.669, 7.807], [-4.614, 2.659, 7.889], [3.075, 5.32, 7.916], [-3.07, 5.328, 7.912], [-0.002, 0.002, 7.914], [-1.284, 2.473, 9.666], [1.566, 2.975, 9.661], [-0.29, 5.189, 9.662], [-4.608, 2.653, 9.752], [2.823, 4.958, 9.809], [-2.629, 5.298, 9.8], [-0.185, 0.403, 9.807], [1.172, 6.184, 11.169], [-2.881, 3.274, 11.165], [-5.979, 3.872, 11.165], [4.622, 4.443, 11.292], [-0.002, 3.539, 11.391], [-0.823, 7.342, 12.129], [3.307, 6.286, 12.119], [-3.988, 5.063, 12.138], [-1.589, 5.292, 12.906], [2.311, 4.076, 12.917], [-0.678, 1.283, 12.91], [-4.605, 2.65, 13.17], [0.678, 5.772, 13.618], [1.606, 1.848, 13.614], [-2.258, 3.018, 13.589], [4.612, 4.435, 13.676], [0.006, 3.543, 14.414], [-0.788, 7.509, 14.538], [3.129, 6.206, 14.536], [-3.841, 4.906, 14.534], [2.306, 3.965, 15.235], [-1.516, 5.314, 15.236], [-0.762, 1.341, 15.236], [-4.622, 2.65, 15.385], [-2.298, 3.12, 16.062], [1.522, 1.76, 16.078], [0.788, 5.74, 16.068], [4.616, 4.428, 16.099], [-0.001, 3.535, 16.808], [-3.848, 4.87, 16.874], [3.071, 6.209, 16.871], [-0.755, 7.521, 16.871], [-4.608, 2.645, 17.674], [-0.786, 1.32, 17.642], [-1.54, 5.311, 17.653], [2.312, 3.978, 17.648], [-2.294, 3.12, 18.495], [1.498, 1.76, 18.501], [0.79, 5.744, 18.49], [4.628, 4.423, 18.47]]}}], "notes_on_the_results": {"notes": ["the search could add or remove atoms at the chemical potentials given, as if from a reservoir, and the interface energy includes what that gained; had the two crystals been their only source, with pure elements left over, the same cells would give 2.51 J/m², or less if those elements reacted in turn"]}, "run_times": ["structure search with the learned potential PET-MAD, 6 runs (99 to 243 atoms): 491 to 1,033 s each on 16 vCPUs (AMD EPYC, Intel Xeon).", "r²SCAN relaxation in our DFT code, 4 runs (179 to 243 atoms): 113 to 934 s each on 16 vCPUs (Intel Xeon).", "r²SCAN single point in our DFT code (243 atoms): 1,764 s on 16 vCPUs (Intel Xeon).", "r²SCAN single point in our DFT code, 3 runs (179 to 233 atoms): 182 to 476 s each on 16 vCPUs (Intel Xeon)."]}